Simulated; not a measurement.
{"formula": "SnP2Se6", "space_group": "R3", "property": "effective masses", "method": {"name": "r²SCAN+rVV10 without spin–orbit coupling or phonons, as the bare bands' conductivity masses, averaged over each edge's carriers at 300 K", "program": "The DFT code and BoltzTraP2 26.3.1", "known_error": "In our tests against HSE06 with spin–orbit coupling, r²SCAN's mean masses were 8% off for the electrons of 12 semiconductors and 13% off for the holes of nine, which were mostly too light."}, "notes": ["A carrier's mass is the harmonic mean over directions.", "The distance to the next band is the least at one k-point, among the states within 0.1 eV of the edge.", "Spin–orbit coupling on its heavy atoms can change the masses markedly.", "Values are capped at 50 mₑ. A heavier mass is only rough, and the interpolation's noise can make it far too light.", "Coordinates of k are in the reciprocal axes of the conventional cell."], "caution": "The crystal's structure or ground state is in some doubt; see the notes after the results.", "structure": {"cell": {"a": 6.359, "c": 20.079}, "sites": [["Sn", "3a", 0, 0, 0], ["P", "3a", 0, 0, 0.2758], ["P", "3a", 0, 0, 0.3876], ["Se", "9b", 0.0018, 0.6614, 0.5796], ["Se", "9b", 0.0036, 0.3362, 0.0852]], "relaxed_in": "r²SCAN+rVV10", "starting_structure": "a calculated one, made by putting other elements into a structure from the Materials Project or the Crystallography Open Database and relaxing it with the learned potential PET-OMat"}, "values": {"electron_mass_mₑ": 0.27, "electron_masses_by_direction_mₑ": {"in the ab plane": 0.21, "along c": 0.64}, "electron_density_of_states_mass_mₑ": 0.29, "effective_density_of_conduction_states_at_300_K_per_cm3": 3.9e+18, "conduction_bottom_at": "Γ", "distance_to_the_next_conduction_band_eV": 1.73, "hole_mass_mₑ": 0.94, "hole_masses_by_direction_mₑ": {"in the ab plane": 0.63, "along c": "over 50"}, "hole_density_of_states_mass_mₑ": 3.8, "effective_density_of_valence_states_at_300_K_per_cm3": 1.9e+20, "valence_top_at": "near k = (0.33, 0.33, 0.5)", "distance_to_the_next_valence_band_eV": 0.13}, "ground_state": {"method": "r²SCAN+rVV10", "program": "dft", "energy_above_hull_meV_per_atom": 0, "magnetic_order": "none"}, "notes_on_the_results": {"notes": ["Holes, whose edge lies at a point near k = (0.33, 0.33, 0.5): 0.63 mₑ in the ab plane and 140 along c, with a harmonic mean of 0.94. Their density-of-states mass, with all bands and valleys, is 3.81 mₑ. At the edge's own wavevector, the next band lies 0.23 eV lower. Among the states within 0.1 eV of the edge, that vertical distance falls to about 0.13 eV.", "The remaining notes are on the crystal's structure and ground state.", "At its size, the gap in r²SCAN+rVV10 is typically 20 to 40% too narrow, by our tests, and can be under half the real one."]}, "run_times": {"this_property": ["r²SCAN+rVV10 single point with band energies, 2 runs (9 atoms, 100 k-points): 14 s (bands at 1 k-point) and 23 s (bands at 43 k-points) on 4 vCPUs (AMD EPYC).", "r²SCAN+rVV10 single point with band energies, 5 runs (9 atoms, 100 k-points): from 11 s (bands at 89 k-points) to 32 s (bands at 247 k-points) on 16 vCPUs (AMD EPYC), summing to 1.8 min.", "BoltzTraP2, band interpolation and Boltzmann transport (9 atoms, 5 bands, 624 irreducible k-points): 24 s on 4 vCPUs (AMD EPYC).", "Together these used 33 vCPU-minutes."]}}